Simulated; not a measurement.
{"material": "A free film of wurtzite (P6₃mc) ZnO with (10-10) faces, 6 layers of cations thick, in a 2×1 cell, at its crystal's own lattice, bare, doped with 1 × (1 Mg for Zn) in the cell", "series": ["A free film of wurtzite (P6₃mc) ZnO with (10-10) faces, 6 layers of cations thick, in a 2×1 cell, at its crystal's own lattice, bare, doped with 1 × (a dopant's neutral group) in the cell. What changes is the dopant."], "method": "Plane-wave PAW DFT in VASP 6.6.1, with static nuclei and a 600 eV cutoff, on a neutral periodic film of Zn23MgO24 with 14 Å of vacuum and a dipole correction. It was cut from the crystal's r²SCAN+rVV10 structure (indexed on a cell of 3.231, 3.231 and 5.200 Å at 90.0°, 90.0° and 120.0°), with a face of 6.461 × 5.200 Å at 90.0°. Energies are on a 3×2 k-mesh that is shifted off Γ. Levels are on a 3×4 one with Γ, which can miss a band's edge, and so are HSE06's energies, as differences from r²SCAN+rVV10's. One-shot HSE06 is HSE06's energy and levels on r²SCAN+rVV10's orbitals, without self-consistency. There is no vibrational energy, substrate or electrode. The cell has 24 cation sites, 4 in each layer, so the dopants aren't dilute. At each depth the learned potential PET-MAD, with an electrostatic term of ours, searched their sites and surroundings, from the undoped film's r²SCAN+rVV10 structure. The dopants stay in the named layers of cations, or for an anion beside them, and anything that only balances their charge may lie about a layer further. The middle is only 2 layers under a face's, so it isn't the bulk. It is both central layers, which dopants may share, so the sign of the vacuum's step there can depend on which the search took. r²SCAN+rVV10 relaxed the lowest few, with every atom free and steps from PET-MAD, and the other functionals' values are single points on the lowest that keeps the phase, or failing that the lowest. For the solution energy the undoped film takes up 1 cation of rock-salt MgO and gives off 1 cation of wurtzite ZnO. By our own mark, a doped film keeps its phase if the bonds of the half of its cations that lie furthest from the dopants are, as vectors, within 0.16 Å of the undoped film's on average.", "known_errors": ["r²SCAN+rVV10's segregation energies, against 4 estimated from annealed surfaces (Y in ZrO2 and Al2O3, Ca in MgO and Mg in Al2O3): 143% off on average (our mark is 50%), and 3 are too large in size; 4 of 4 have the right sign. This missed our marks. Their trends across dopants, and the solution energies, are unchecked.", "The crystals' ionisation energies in HSE06, one-shot or self-consistent, against 9 from photoemission on oxides and GaN: 7% off on average (our mark is 10%), and 3 are too large in size; the changes between them are 71% off (mark 50%), and 24 of 27 go the right way. This missed our marks.", "A search with twice the effort, from another seed, found a lower form, by over 0.05 eV a cell, in 3 of 35 of the dopants' depths that keep their phase. The largest gain was 1.05 eV a cell, or 70% of their mean solution energy.", "In PBEsol, Quantum ESPRESSO's energies for each area differ from VASP's by 1.1% on average, in 82 of our bare films.", "On average over the 27 of our bare ZnO films that had both, one-shot HSE06 differs from self-consistent HSE06 by 0.4% in the energy for each area, +0.32 eV (+5.0%) in the ionisation energy and +0.09 eV (+3.4%) in the gap.", "A dopant's own empty level may be further off. One-shot gaps are wider than self-consistent ones by 10% in TiO2, 32% in CeO2, and within 5% of them in our other compounds that had both.", "A doped film often has several nearly tied forms, and which is lowest can change the vacuum's step by 1 eV, or as much as its whole size."], "thickness_at_the_crystal's_density_nm": 1.68, "segregation_energy_eV_per_Mg": {"about": "The film's energy with the dopants there, over that with them in its middle.", "in the top layer": {"r²SCAN+rVV10": -0.015, "r²SCAN": 0.009, "PBEsol": 0.03, "LDA": 0.0, "one-shot HSE06": 0.023, "methods_agree_on_the_sign": "too close to tell"}, "in the second layer": {"r²SCAN+rVV10": 0.005, "r²SCAN": 0.007, "PBEsol": 0.009, "LDA": 0.008, "one-shot HSE06": 0.006, "methods_agree_on_the_sign": "too close to tell"}}, "about_the_edges": "Against the vacuum beside each face. The film's own edges are its last filled and first empty levels, wherever in the film they lie.", "the_undoped_film's_own_edges_eV": {"r²SCAN+rVV10": {"top": {"ionisation_energy": 5.91, "electron_affinity": 4.8}, "bottom": {"ionisation_energy": 5.92, "electron_affinity": 4.81}, "gap": 1.11}, "one-shot HSE06": {"top": {"ionisation_energy": 6.99, "electron_affinity": 4.53}, "bottom": {"ionisation_energy": 7.01, "electron_affinity": 4.54}, "gap": 2.46}}, "about_the_sites": "Coordinations are Hoppe's effective ones, with their weighted bond lengths, and charges are Bader's.", "with_the_dopants": {"in the top layer": {"search": "PET-MAD relaxed 176 starts, of which 0 left the phase, and r²SCAN+rVV10 relaxed 1. Of PET-MAD's starts, 2 came from the forms that like dopants or hosts take.", "r²SCAN+rVV10_change_in_the_bonds_far_from_them_A": 0.0, "that_change_in_each_layer_from_the_top_A": [0.03, 0.01, 0.01, 0.0, 0.0, 0.0], "solution_energy_eV_per_Mg": {"r²SCAN+rVV10": 0.233, "r²SCAN": 0.206, "PBEsol": 0.222, "LDA": 0.258, "one-shot HSE06": 0.169, "methods_agree_on_the_sign": "yes"}, "change_from_the_undoped_film_in_the_top's_vacuum_over_the_bottom's_eV": {"r²SCAN+rVV10": 0.0, "r²SCAN": 0.0, "PBEsol": 0.01, "LDA": 0.0}, "the_film's_own_edges_eV": {"r²SCAN+rVV10": {"top": {"ionisation_energy": 5.91, "electron_affinity": 4.77}, "bottom": {"ionisation_energy": 5.92, "electron_affinity": 4.78}, "gap": 1.14}, "one-shot HSE06": {"top": {"ionisation_energy": 6.99, "electron_affinity": 4.5}, "bottom": {"ionisation_energy": 7.01, "electron_affinity": 4.51}, "gap": 2.5}}, "r²SCAN+rVV10_sites": [{"what": "Mg", "depth_under_the_top_layer_A": 0.27, "coordination": 3.9, "bond_A": 1.936, "bader_charge_e": 1.66}]}, "in the second layer": {"search": "PET-MAD relaxed 176 starts, of which 0 left the phase, and r²SCAN+rVV10 relaxed 2. Of PET-MAD's starts, 2 came from the forms that like dopants or hosts take. The others ended +0.04 eV from this one.", "r²SCAN+rVV10_change_in_the_bonds_far_from_them_A": 0.0, "that_change_in_each_layer_from_the_top_A": [0.01, 0.01, 0.01, 0.0, 0.0, 0.0], "solution_energy_eV_per_Mg": {"r²SCAN+rVV10": 0.252, "r²SCAN": 0.204, "PBEsol": 0.201, "LDA": 0.265, "one-shot HSE06": 0.153, "methods_agree_on_the_sign": "yes"}, "change_from_the_undoped_film_in_the_top's_vacuum_over_the_bottom's_eV": {"r²SCAN+rVV10": 0.01, "r²SCAN": 0.01, "PBEsol": 0.02, "LDA": 0.02}, "the_film's_own_edges_eV": {"r²SCAN+rVV10": {"top": {"ionisation_energy": 5.92, "electron_affinity": 4.76}, "bottom": {"ionisation_energy": 5.92, "electron_affinity": 4.76}, "gap": 1.16}, "one-shot HSE06": {"top": {"ionisation_energy": 7.0, "electron_affinity": 4.49}, "bottom": {"ionisation_energy": 7.0, "electron_affinity": 4.49}, "gap": 2.51}}, "r²SCAN+rVV10_sites": [{"what": "Mg", "depth_under_the_top_layer_A": 3.12, "coordination": 4.0, "bond_A": 1.957, "bader_charge_e": 1.66}]}, "in the middle": {"search": "PET-MAD relaxed 176 starts, of which 0 left the phase, and r²SCAN+rVV10 relaxed 1. Of PET-MAD's starts, 2 came from the forms that like dopants or hosts take.", "r²SCAN+rVV10_change_in_the_bonds_far_from_them_A": 0.0, "that_change_in_each_layer_from_the_top_A": [0.0, 0.01, 0.01, 0.01, 0.0, 0.0], "solution_energy_eV_per_Mg": {"r²SCAN+rVV10": 0.247, "r²SCAN": 0.197, "PBEsol": 0.192, "LDA": 0.258, "one-shot HSE06": 0.147, "methods_agree_on_the_sign": "yes"}, "change_from_the_undoped_film_in_the_top's_vacuum_over_the_bottom's_eV": {"r²SCAN+rVV10": 0.0, "r²SCAN": 0.0, "PBEsol": 0.01, "LDA": 0.01}, "the_film's_own_edges_eV": {"r²SCAN+rVV10": {"top": {"ionisation_energy": 5.91, "electron_affinity": 4.74}, "bottom": {"ionisation_energy": 5.92, "electron_affinity": 4.75}, "gap": 1.17}, "one-shot HSE06": {"top": {"ionisation_energy": 7.0, "electron_affinity": 4.46}, "bottom": {"ionisation_energy": 7.0, "electron_affinity": 4.47}, "gap": 2.53}}, "r²SCAN+rVV10_sites": [{"what": "Mg", "depth_under_the_top_layer_A": 5.94, "coordination": 4.0, "bond_A": 1.958, "bader_charge_e": 1.66}]}}, "r²SCAN+rVV10_structure_with_the_dopants_in_the_top_layer": {"cell_A": [[6.461, 0.0, 0.0], [0.0, 5.2, 0.0], [0.0, 0.0, 28.9]], "fractional_positions": {"O": "0.4963 0.8826 0.7575; 0.0009 0.8827 0.7575; 0.2486 0.3773 0.7255; 0.7485 0.3752 0.7254; 0.2487 0.8816 0.6631; 0.7486 0.8776 0.6623; 0.9992 0.3768 0.6289; 0.4979 0.3768 0.6289; 0.9992 0.8769 0.5655; 0.4986 0.8769 0.5655; 0.7488 0.3762 0.5323; 0.2488 0.3764 0.5322; 0.7488 0.8758 0.4687; 0.2488 0.8759 0.4686; 0.9987 0.3760 0.4354; 0.4988 0.3761 0.4354; 0.9983 0.8745 0.3721; 0.4984 0.8745 0.3721; 0.2484 0.3763 0.3384; 0.7484 0.3763 0.3384; 0.2480 0.8758 0.2755; 0.7480 0.8758 0.2755; 0.4979 0.3820 0.2425; 0.9979 0.3820 0.2425", "Zn": "0.4995 0.5345 0.7470; 0.9975 0.5345 0.7469; 0.7485 0.9958 0.7306; 0.7485 0.5006 0.6595; 0.2486 0.5048 0.6595; 0.9985 0.9955 0.6305; 0.4987 0.9955 0.6305; 0.9989 0.4974 0.5642; 0.4987 0.4974 0.5642; 0.7489 0.9963 0.5334; 0.2489 0.9966 0.5332; 0.7487 0.4960 0.4676; 0.2487 0.4960 0.4676; 0.9987 0.9968 0.4368; 0.4989 0.9968 0.4368; 0.9983 0.4938 0.3703; 0.4984 0.4938 0.3703; 0.2483 0.9992 0.3416; 0.7483 0.9992 0.3416; 0.2479 0.4973 0.2709; 0.7479 0.4973 0.2709; 0.4979 0.0333 0.2540; 0.9979 0.0333 0.2540", "Mg": "0.2486 0.0033 0.7291"}}, "run_times": ["a crystal's r²SCAN+rVV10 relaxation in VASP, with steps from PET-MAD, 2 runs (2 to 4 atoms): 247 to 283 s each on 8 vCPUs (AMD EPYC).", "a search of the faces with the learned potential PET-MAD, 4 runs (24 to 48 atoms): 106 to 250 s each on 16 vCPUs (AMD EPYC, Intel Xeon).", "a film's r²SCAN+rVV10 relaxation in VASP, with steps from PET-MAD, 8 runs (24 to 48 atoms): 346 to 2,253 s each on 16 vCPUs (AMD EPYC, Intel Xeon).", "a film's r²SCAN+rVV10 relaxation in VASP, with steps from PET-MAD (48 atoms): 555 s on 32 vCPUs (Intel Xeon).", "a search of the dopants' sites with the learned potential PET-MAD, 6 runs (48 atoms): 47 to 99 s each on 32 vCPUs (AMD EPYC, Intel Xeon).", "a search of the dopants' sites with the learned potential PET-MAD, 3 runs (48 atoms): 33 to 56 s each on 8 vCPUs (AMD EPYC, Intel Xeon).", "a film's single points in VASP, in r²SCAN+rVV10, r²SCAN, PBEsol and the LDA, with Bader's charges by critic2, 4 runs (48 atoms): 807 to 1,670 s each on 32 vCPUs (AMD EPYC, Intel Xeon).", "a film's one-shot HSE06 single point in VASP, after one in r²SCAN+rVV10, 4 runs (48 atoms): 1,537 to 2,431 s each on 16 vCPUs (AMD EPYC, Intel Xeon).", "a crystal's single points in VASP, in r²SCAN+rVV10, r²SCAN, PBEsol and the LDA, with Bader's charges by critic2, 3 runs (2 to 8 atoms): 237 to 281 s each on 8 vCPUs (AMD EPYC, Intel Xeon).", "a crystal's one-shot HSE06 single point in VASP, after one in r²SCAN+rVV10 (8 atoms): 327 s on 16 vCPUs (AMD EPYC).", "a crystal's one-shot HSE06 single point in VASP, after one in r²SCAN+rVV10, 2 runs (2 to 4 atoms): 221 to 370 s each on 8 vCPUs (AMD EPYC)."]}